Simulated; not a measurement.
{"formula": "Y2AgAl3", "space_group": "Cm", "property": "relaxed structure and formation energy", "method": {"name": "r²SCAN", "program": "dft", "known_error": "On alloys and other crystals with few anions or none in our tests, it missed measured formation enthalpies by 0.05 eV per atom and volumes by 1.5% on average. Its competing phases and elements may have used one too. Put on one zero, their energies agreed within 0.13 meV per atom in nine of ten, but about one magnetic run in fifty ended in another state."}, "notes": ["A learned potential took the relaxation's first steps, and DFT finished it. No distortion of lower symmetry was looked for, except any that an order of spins or orbitals brings, so the crystal may be unstable against one.", "The hull is built from a list of measured and predicted phases of these elements, in the same method. Most of those were relaxed by a learned potential and then loosely by DFT, which in a few left the potential's cell as it was.", "In our tests the cohesive energies of 22 transition metals missed by 0.4 eV per atom on average, and a compound carries its elements' errors in proportion.", "The states at the Fermi level are averaged over about 0.1 eV.", "A label such as Y1 counts that element's sites, in the structure's order.", "The formation energy is relative to hcp Y (ferromagnetic in r²SCAN, unlike the real metal; the moments lower it by about 40 meV per atom), fcc Ag and fcc Al."], "caution": "Some of these results are doubtful; see the notes after them.", "structure": {"cell": {"a": 10.578, "b": 4.538, "c": 7.225, "beta": 132.39}, "sites": [["Y", "2a", 0, 0, 0], ["Y", "2a", 0.0728, 0, 0.5741], ["Ag", "2a", 0.3684, 0, 0.5674], ["Al", "2a", 0.3718, 0, 0.1663], ["Al", "2a", 0.6958, 0, 0.9883], ["Al", "2a", 0.6996, 0, 0.3998]], "relaxed_in": "r²SCAN", "before_relaxation": {"source": "a calculated one from the Alexandria database", "space_group": "Cm", "cell": {"a": 10.601, "b": 4.559, "c": 7.224, "beta": 132.23}, "sites": [["Y", "2a", 0, 0, 0], ["Y", "2a", 0.0739, 0, 0.5756], ["Ag", "2a", 0.369, 0, 0.5688], ["Al", "2a", 0.3723, 0, 0.1666], ["Al", "2a", 0.6966, 0, 0.9892], ["Al", "2a", 0.6993, 0, 0.4001]]}}, "values": {"formation_energy_eV_per_atom": -0.504, "energy_above_hull_meV_per_atom": 21, "cohesive_energy_eV_per_atom": 4.15, "band_gap_eV": 0.0, "states_at_fermi_level_per_eV_per_atom": 0.46, "unenhanced_sommerfeld_coefficient_mJ_per_K2_per_mol_of_atoms": 1.09, "density_g_per_cm3": 4.75, "volume_Å3_per_atom": 21.35, "magnetic_order": "ferromagnetic", "kind_of_order_is_decided_in_this_method": true, "net_moment_μB_per_formula_unit": 0.55, "dimensions_of_bonding": 3, "is_polar": true, "nearest_neighbours_Å": {"Ag–Al": 2.62, "Al–Al": 2.64, "Y–Ag": 3.11, "Y–Al": 3.11}, "neighbours": {"Y1": "9 Al at 3.11 to 3.26 Å, 3 Ag (1 at 3.23 and 2 at 3.31 Å) and 2 Y at 3.64 and 3.67 Å", "Y2": "3 Ag (2 at 3.11 and 1 at 3.16 Å), 9 Al at 3.15 to 3.33 Å and 2 Y at 3.64 and 3.67 Å", "Ag": "4 Al (2 at 2.62, 1 at 2.65 and 1 at 2.92 Å) and 6 Y at 3.11 to 3.31 Å", "Al1": "3 Al (1 at 2.64 and 2 at 2.65 Å), 1 Ag at 2.92 Å and 6 Y at 3.15 to 3.26 Å", "Al2": "1 Ag at 2.65 Å, 3 Al (2 at 2.65 and 1 at 2.95 Å) and 6 Y at 3.11 to 3.33 Å", "Al3": "2 Ag at 2.62 Å, 2 Al at 2.64 and 2.95 Å and 6 Y at 3.12 to 3.29 Å"}, "lowest_mixture_of_other_formulas": [{"formula": "YAl2", "space_group": "Fd-3m", "share_of_atoms": 0.5, "formation_energy_eV_per_atom": -0.581, "structure_is_from": "the Materials Project"}, {"formula": "YAgAl", "space_group": "Imm2", "share_of_atoms": 0.5, "formation_energy_eV_per_atom": -0.469, "structure_is_by_analogy": true}], "energy_above_that_mixture_meV_per_atom": 21}, "notes_on_the_results": {"notes": ["Learned potentials relaxed some other structures of this formula and put them higher, and DFT didn't calculate them, so one may still be lower. The nearest is in space group P3m1, and is estimated to lie about 35 meV per atom higher.", "The relaxed crystal is itself among the listed phases, one from Alexandria.", "DFT often gives a metal weak moments that the real one lacks, so this one's may not be real."]}, "run_times": {"relaxation_and_ground_state": ["The learned potential PET-MAD, first guess at the structure, which DFT may not use (6 atoms): 12 s on 4 vCPUs (AMD EPYC).", "r²SCAN single point, 6 runs (6 atoms): from 14 s (256 k-points, light settings) to 57 s (256 k-points, spin-polarised, light settings) on 4 vCPUs (AMD EPYC), summing to 3.1 min.", "r²SCAN single point, 5 runs (spin-polarised): from 14 s to 35 s (both of those: 12 atoms, 128 k-points, light settings) on 16 vCPUs (AMD EPYC), summing to 1.9 min.", "r²SCAN relaxation, 2 runs (6 atoms): 18 s (768 k-points, 4 steps) and 26 s (320 k-points, spin-polarised, 6 steps) on 16 vCPUs (AMD EPYC).", "r²SCAN single point with band energies (6 atoms, 768 k-points, bands at 468 k-points, spin-polarised): 46 s on 16 vCPUs (AMD EPYC).", "Together these used 67 vCPU-minutes."]}}